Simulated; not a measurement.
{"formula": "LaCu2", "space_group": "P6/mmm", "property": "relaxed structure and ground state", "method": {"name": "PBE", "program": "dft", "in_general": "The crystal is relaxed with density functional theory in a plane-wave PAW code, using PBE, a GGA functional, with spin. DFT starts from a learned potential's guess (PET-MAD or PET-OMat) where that lies near the starting structure, and from the starting structure too where the guess goes far. A few collinear magnetic orders are tried wherever a moment survives, and the relaxation keeps the starting symmetry unless such an order lowers it. All this is at 0 K, for perfectly ordered crystals, without zero-point energy, spin–orbit coupling, a Hubbard U or long-range dispersion forces."}, "values": {"volume_Å3_per_atom": 20.99, "density_g_per_cm3": 7.02, "formation_energy_eV_per_atom": -0.221, "band_gap_eV": 0.0, "magnetic_order": "none"}, "structure": {"cell": {"a": 4.343, "c": 3.855}, "sites": [["La", "1a", 0, 0, 0], ["Cu", "2d", "1/3", "2/3", 0.5]], "relaxed_in": "PBE", "starting_structure": "a measured one from the Crystallography Open Database", "before_relaxation": {"space_group": "P6/mmm", "cell": {"a": 4.345, "c": 3.819}, "sites": [["La", "1a", 0, 0, 0], ["Cu", "2d", "1/3", "2/3", 0.5]]}}, "measured": ["Measured at an unlisted temperature: a = 4.345 Å and c = 3.819 Å (Cirafici and Palenzona, Journal of the Less-Common Metals 53, 199, 1977; COD 1524225). The relaxed volume is 0.8% larger."], "notes_on_the_results": {"notes": ["Relaxed LaCu₂: space group P6/mmm, 3 atoms in the primitive cell, 20.99 Å³ per atom, 7.02 g/cm³", "Neighbours: La has 12 Cu at 3.16 Å and 2 La at 3.85 Å. Cu has 3 Cu at 2.51 Å and 6 La at 3.16 Å.", "Formation energy: −0.221 eV per atom, from double hcp La (space group P6_3/mmc) and fcc Cu (space group Fm-3m).", "Magnetism: no moments. No lower state came from starting with parallel or opposed spins.", "Band gap (PBE): none, so it is a metal. The density of states at the Fermi level, averaged over about 0.1 eV, is 0.63 per eV per atom."]}, "run_times": {"this_calculation": ["PBE single point, 10 runs: from 3 s (3 atoms, 640 k-points, light settings) to 23 s (6 atoms, 384 k-points, spin-polarised, light settings) on 4 vCPUs (Intel Xeon), summing to 1.8 min.", "PBE relaxation, 2 runs (3 atoms, 5 steps): 19 s (810 k-points) and 65 s (3,825 k-points) on 4 vCPUs (Intel Xeon).", "PBE single point with band energies (3 atoms, 810 k-points, bands at 263 k-points): 10 s on 4 vCPUs (Intel Xeon).", "Together these used 14 vCPU-minutes."]}}